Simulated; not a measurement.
{"formula": "CoPd2Se4", "space_group": "C2/m", "property": "plasma frequency and Fermi velocity", "method": {"name": "r²SCAN", "program": "The DFT code and BoltzTraP2 26.3.1", "known_error": "In our tests on 28 metals, its plasma frequencies missed the measured ones by 13% in the median and were mostly too high, most of all in the magnets Fe and FeSn, at 1.7 and 2.6 times the measured."}, "notes": ["BoltzTraP2 interpolated the bands from 3349 irreducible k-points. The sums over the Fermi surface are at 300 K, without spin–orbit coupling. The plasma frequency is Drude's, unscreened. All electrons are taken to have one mean free path λ, which isn't calculated. Correlations that make electrons heavier are left out.", "These are the figures of the magnetic order that is given, and can change much with that order.", "The remaining notes are on the crystal's structure and ground state.", "Without a U, r²SCAN can turn an insulating sulfide or selenide with moments into a metal, as r²SCAN did GaV₄S₈ in our tests, though most such metals had no gap in HSE06 either.", "r²SCAN can give a metal moments that are too large, or that the real one lacks, and can choose the wrong order."], "caution": "The crystal's structure or ground state is in some doubt; see the notes after the results.", "structure": {"cell": {"a": 12.438, "b": 3.735, "c": 6.346, "beta": 119.51}, "sites": [["Co", "2a", 0, 0, 0], ["Pd", "4i", 0.2652, 0, 0.2904], ["Se", "4i", 0.107, 0, 0.4345], ["Se", "4i", 0.3738, 0, 0.0283]], "relaxed_in": "r²SCAN", "starting_structure": "a calculated one from the Alexandria database"}, "values": {"plasma_frequency_eV": 3.46, "rms_fermi_velocity_1e5_m_per_s": 4.54, "resistivity_times_mean_free_path_1e-16_ohm_m2": 20.1, "lowest_plasma_frequency_eV": 3.35, "highest_plasma_frequency_eV": 3.54, "resistivity_times_mean_free_path_along_best_axis_1e-16_ohm_m2": 19.0, "resistivity_times_mean_free_path_along_worst_axis_1e-16_ohm_m2": 21.6, "spin_polarisation_of_current_percent": 24}, "ground_state": {"method": "r²SCAN", "program": "dft", "energy_above_hull_meV_per_atom": 95, "magnetic_order": "ferromagnetic", "kind_of_order_is_decided_in_this_method": false}, "notes_on_the_results": {"notes": ["The plasma frequency is 3.54 eV along b, 3.48 at 13° from a and 3.35 at 13° from the normal to the ab plane, with a root mean square of 3.46.", "The resistivity times λ is 19.0 × 10⁻¹⁶ Ω m² along b, 20.0 at 3° from a and 21.6 at 3° from the normal to the ab plane, with a harmonic mean of 20.1.", "The mean plasma frequency is 2.73 eV for the majority spin and 2.13 eV for the minority spin, which add in squares. In these sums the two spins have 0.23 and 0.18 states per eV and atom, with root-mean-square velocities of 4.76 and 4.24 × 10⁵ m/s. With one relaxation time, the current's spin polarisation is 24%, in favour of the majority spin.", "The remaining notes are on the crystal's structure and ground state.", "The magnetic order is undecided, since the lowest states are too close to rank with confidence."]}, "run_times": {"this_property": ["r²SCAN single point with band energies, 11 runs (7 atoms, 768 k-points, spin-polarised): from 32 s (bands at 176 k-points) to 83 s (bands at 837 k-points) on 16 vCPUs (Intel Xeon), summing to 9.6 min.", "BoltzTraP2, band interpolation and Boltzmann transport, 3 runs (7 atoms, 11 bands): from 5 s (176 irreducible k-points) to 14 s (1,241 irreducible k-points) on 4 vCPUs (AMD EPYC), summing to 24 s.", "BoltzTraP2, band interpolation and Boltzmann transport (7 atoms, 11 bands, 3,349 irreducible k-points): 40 s on 32 vCPUs (AMD EPYC).", "Together these used 2.9 vCPU-hours."]}}